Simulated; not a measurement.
{"material": "amorphous Sn₅₂Zn₃₉Ga₉ oxide", "family": "amorphous oxide semiconductors", "design": {"base": "Sn", "second": "Ga", "second_percent": 9, "third": "Zn", "third_percent": 39, "fourth": null, "fourth_percent": 0}, "nominal_atomic_percent": {"Ga": 3.51, "O": 61.01, "Sn": 20.27, "Zn": 15.2}, "method": "One cell of this glass, which learned potentials quenched from the melt and DFT then relaxed. One cell's values scatter about the glass's. Springs kept the hot anions from pairing. So fast a quench leaves more disorder than a real glass has, and the composition may really crystallise or unmix. VASP then calculated the cells in r²SCAN+rVV10 at one k-point, without spin. A cell counts as relaxed if no force is over 0.15 eV/Å. A learned potential proposes how the ions follow a strain or a field, and directions in which it slides are pinned. That can leave one cell's modulus a fifth too high. The moduli are Voigt's averages, an upper bound. Neighbours are counted within 1.32 times the cation's usual distance to its three nearest anions, and their means are over the cations. The mean bond length averages each kind of bond's median. The formation energy is from the elements' crystals and molecules, whose runs had their own cutoff and k-meshes, with no correction. The electrons' responses are plain r²SCAN's. ε∞ is from our DFT code, by perturbation theory on a 3×3×3 mesh, with the cells as VASP had relaxed them. The ions' part of κ is VASP's, with Born charges from a finite field at one k-point. The spectrum is VASP's, of independent electrons on a 3×3×3 mesh, with the empty bands raised by HSE06's shift. Tauc's line is fitted where α is 30,000 to 200,000 per cm, and no gap is given where it ends well below the cells' lowest transitions. The index is at 633 nm, from our DFT code's ε∞, with that spectrum's dispersion.", "check_against_measurements": {"summary": "Against measurements on dense films and bulk glasses of oxides and oxynitrides, this method's mean error, and its root-mean-square error in a change, were: density 1% low and 5% (45 cases); Young's modulus 18% low and 21% (29 cases); index 1% high and 3% (34 cases); dielectric constant κ 3% low and 37% (76 cases); Tauc gap 13% low and 23% (31 cases, and 1 with no value). Over amorphous materials of all sorts, they were 1% high and 2% for 50 bond lengths, and 1% high and 13% for 53 coordination numbers. No formation energy or thermal conductivity was compared. Those cases had ε∞ from VASP's finite field at one k-point, so the index and κ with our DFT code's ε∞ haven't been compared with measurements.", "properties": {"density": {"bar": "met", "least_change_taken_as_resolved": "12%"}, "Young's modulus": {"bar": "missed, with an error in a change of 21% (23% among films), against a bar of 11% and 64% for predicting no change", "least_change_taken_as_resolved": "26%"}, "refractive index": {"bar": "missed, with an error in a change of 4.1% among films, against a bar of 3.5% and 19% for predicting no change", "least_change_taken_as_resolved": "7%"}, "dielectric constant κ": {"bar": "missed, with an error in a change of 37% (45% among films), against a bar of 15% and 90% for predicting no change", "least_change_taken_as_resolved": "57%"}, "mean bond length": {"bar": "missed, with an error in a change of 2.7% among films, against a bar of 2% and 22% for predicting no change", "least_change_taken_as_resolved": "4%"}, "mean coordination number": {"bar": "missed, with an error in a change of 13% (15% among films), against a bar of 10% and 69% for predicting no change", "least_change_taken_as_resolved": "17%"}}}, "atoms_in_the_cell": {"Ga": 4, "O": 61, "Sn": 20, "Zn": 15}, "density_g_per_cm3": 6.26, "youngs_modulus_gpa": 118.849, "mean_coordination": 5.205, "mean_bond_length_angstrom": 2.033, "formation_energy_ev_per_atom": -1.73, "static_dielectric_constant": 15.757, "refractive_index": 2.105, "bulk_modulus_gpa": 120.394, "shear_modulus_gpa": 44.497, "electronic_dielectric_constant": 4.226, "hse06_gap_between_levels_at_gamma_ev": 2.414, "failures": [], "structure_from_the_learned_potential": {"cubic_cell_side_angstrom": 10.707, "positions_angstrom": {"Ga": [[10.239, 2.587, 4.035], [0.769, 10.163, 3.673], [9.368, 7.045, 8.228], [6.19, 4.497, 4.956]], "O": [[1.831, 3.631, 5.672], [5.112, 2.078, 9.874], [8.778, 1.673, 3.452], [8.377, 7.53, 3.741], [0.182, 6.44, 9.168], [4.753, 5.09, 8.341], [9.092, 1.471, 6.286], [1.319, 9.733, 0.072], [3.689, 1.697, 4.462], [7.006, 10.602, 3.443], [4.537, 9.505, 0.323], [0.376, 9.174, 5.303], [5.451, 3.885, 3.042], [8.168, 5.959, 9.179], [4.453, 7.647, 2.076], [9.577, 8.194, 0.059], [9.846, 3.658, 10.357], [9.639, 3.924, 5.148], [9.76, 0.377, 9.05], [1.399, 4.598, 0.544], [0.814, 0.935, 7.248], [0.776, 1.212, 4.366], [1.433, 7.421, 1.599], [5.246, 8.959, 4.72], [7.22, 4.967, 6.675], [0.422, 6.228, 4.176], [4.687, 4.834, 0.611], [0.43, 3.588, 2.789], [2.976, 5.2, 2.965], [5.331, 1.246, 1.781], [10.328, 4.118, 7.602], [2.82, 7.546, 9.917], [3.164, 10.674, 8.785], [0.733, 9.049, 7.971], [8.703, 8.798, 8.141], [6.39, 7.51, 6.818], [3.577, 2.378, 7.239], [1.914, 6.091, 6.864], [8.34, 9.785, 5.73], [7.7, 0.477, 0.174], [2.772, 2.352, 1.794], [4.499, 5.054, 5.662], [10.015, 9.654, 2.696], [6.136, 0.51, 6.395], [5.972, 6.256, 4.154], [9.789, 5.835, 1.548], [9.997, 1.39, 1.004], [3.817, 8.107, 7.296], [5.554, 7.388, 9.581], [1.457, 2.012, 9.898], [6.995, 6.342, 1.34], [7.007, 2.897, 5.356], [7.67, 2.493, 8.444], [7.445, 3.27, 0.564], [7.525, 9.055, 1.418], [2.453, 9.992, 2.825], [2.502, 4.275, 8.924], [5.995, 10.13, 8.798], [2.943, 7.519, 4.871], [9.842, 6.688, 6.509], [2.768, 10.265, 5.814]], "Sn": [[8.703, 7.471, 1.802], [4.795, 7.154, 5.643], [0.382, 5.17, 5.891], [3.254, 4.421, 7.058], [9.881, 10.33, 6.972], [6.435, 6.084, 8.242], [8.536, 0.154, 2.08], [0.596, 4.49, 9.332], [8.726, 2.037, 10.122], [5.511, 3.045, 1.0], [7.575, 0.978, 5.011], [4.267, 8.967, 9.081], [2.195, 1.539, 5.889], [1.193, 0.135, 9.133], [0.946, 2.626, 1.08], [1.993, 8.401, 6.446], [0.821, 7.825, 10.447], [1.026, 5.591, 2.366], [8.506, 3.401, 6.815], [4.944, 5.767, 2.418]], "Zn": [[4.584, 0.014, 5.443], [3.667, 8.68, 3.546], [5.957, 1.408, 8.156], [2.9, 8.829, 1.144], [6.935, 9.364, 7.213], [8.553, 9.609, 9.934], [7.051, 8.772, 4.095], [5.944, 8.021, 0.727], [3.709, 5.777, 9.892], [3.317, 3.397, 3.5], [5.69, 0.298, 0.086], [3.316, 2.153, 9.21], [8.296, 5.022, 0.395], [9.858, 7.684, 4.836], [3.644, 0.84, 2.61]]}}, "structure_relaxed_by_dft": {"cubic_cell_side_angstrom": 10.693, "positions_angstrom": {"Ga": [[10.224, 2.592, 4.032], [0.768, 10.149, 3.684], [9.361, 7.038, 8.23], [6.201, 4.499, 4.939]], "O": [[1.831, 3.624, 5.673], [5.097, 2.092, 9.864], [8.769, 1.665, 3.443], [8.368, 7.5, 3.723], [0.191, 6.419, 9.16], [4.747, 5.087, 8.333], [9.083, 1.462, 6.268], [1.3, 9.741, 0.086], [3.688, 1.693, 4.462], [6.995, 10.571, 3.424], [4.517, 9.51, 0.326], [0.369, 9.165, 5.319], [5.455, 3.883, 3.038], [8.161, 5.935, 9.179], [4.442, 7.642, 2.064], [9.562, 8.172, 0.03], [9.829, 3.648, 10.349], [9.62, 3.93, 5.142], [9.739, 0.384, 9.031], [1.412, 4.588, 0.541], [0.811, 0.924, 7.238], [0.773, 1.213, 4.372], [1.422, 7.421, 1.582], [5.239, 8.946, 4.723], [7.214, 4.959, 6.672], [0.432, 6.221, 4.172], [4.684, 4.834, 0.6], [0.443, 3.59, 2.789], [2.986, 5.2, 2.959], [5.345, 1.248, 1.792], [10.315, 4.106, 7.596], [2.813, 7.542, 9.88], [3.153, 10.665, 8.782], [0.733, 9.021, 7.993], [8.683, 8.791, 8.127], [6.389, 7.498, 6.81], [3.592, 2.369, 7.234], [1.917, 6.089, 6.861], [8.321, 9.767, 5.708], [7.68, 0.483, 0.174], [2.777, 2.335, 1.79], [4.499, 5.043, 5.65], [9.998, 9.635, 2.702], [6.124, 0.516, 6.383], [5.97, 6.264, 4.15], [9.786, 5.819, 1.544], [9.991, 1.376, 1.002], [3.818, 8.1, 7.289], [5.566, 7.396, 9.569], [1.441, 2.024, 9.881], [6.979, 6.324, 1.347], [7.007, 2.89, 5.332], [7.654, 2.484, 8.425], [7.433, 3.255, 0.558], [7.529, 9.042, 1.381], [2.451, 9.981, 2.831], [2.498, 4.261, 8.903], [5.984, 10.125, 8.787], [2.935, 7.511, 4.868], [9.838, 6.683, 6.503], [2.757, 10.242, 5.823]], "Sn": [[8.695, 7.453, 1.785], [4.786, 7.143, 5.64], [0.385, 5.165, 5.887], [3.258, 4.414, 7.047], [9.862, 10.312, 6.963], [6.431, 6.08, 8.24], [8.528, 0.152, 2.069], [0.596, 4.473, 9.327], [8.714, 2.027, 10.098], [5.502, 3.045, 1.005], [7.556, 0.97, 4.993], [4.261, 8.96, 9.072], [2.199, 1.533, 5.891], [1.183, 0.146, 9.127], [0.949, 2.618, 1.087], [1.984, 8.373, 6.455], [0.824, 7.833, 10.41], [1.038, 5.592, 2.359], [8.497, 3.39, 6.807], [4.955, 5.769, 2.404]], "Zn": [[4.572, 0.005, 5.437], [3.667, 8.665, 3.536], [5.92, 1.421, 8.13], [2.879, 8.844, 1.143], [6.913, 9.355, 7.198], [8.496, 9.586, 9.923], [7.046, 8.742, 4.106], [5.932, 8.033, 0.731], [3.688, 5.768, 9.886], [3.32, 3.395, 3.503], [5.671, 0.311, 0.076], [3.303, 2.165, 9.207], [8.294, 4.998, 0.4], [9.843, 7.672, 4.821], [3.659, 0.829, 2.61]]}}, "run_times": ["r²SCAN response to a field in our DFT code, 4 runs (100 atoms): 26 to 33 s each on one H100."]}